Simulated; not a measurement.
{"formula": "ZrWMoO8", "space_group": "R3", "property": "effective masses", "method": {"name": "r²SCAN without spin–orbit coupling or phonons, as the bare bands' conductivity masses, averaged over each edge's carriers at 300 K", "program": "The DFT code and BoltzTraP2 26.3.1", "known_error": "We have no test on bands as narrow as its holes', whose masses depend strongly on the functional, and whose real carriers often hop as small polarons, while in our tests the electrons' masses of 12 semiconductors were 8% off HSE06's."}, "notes": ["A carrier's mass is the harmonic mean over directions.", "The distance to the next band is the least at one k-point, among the states within 0.1 eV of the edge.", "Spin–orbit coupling on its heavy atoms can change the masses markedly.", "Coordinates of k are in the reciprocal axes of the conventional cell.", "The remaining notes are on the crystal's structure and ground state.", "In a wide-gap oxide of Ti, V, Nb, Ta, Mo or W, the gap in r²SCAN is typically 0 to 15% below the measured edge of absorption, by our tests."], "values": {"electron_mass_mₑ": 2.8, "electron_masses_by_direction_mₑ": {"in the ab plane": 2.2, "along c": 7.0}, "electron_density_of_states_mass_mₑ": 4.4, "effective_density_of_conduction_states_at_300_K_per_cm3": 2.3e+20, "conduction_bottom_at": "Γ", "distance_to_the_next_conduction_band_eV": 0.0, "hole_mass_mₑ": 9.3, "hole_masses_by_direction_mₑ": {"in the ab plane": 10, "along c": 8.1}, "hole_density_of_states_mass_mₑ": 10, "effective_density_of_valence_states_at_300_K_per_cm3": 7.9e+20, "valence_top_at": "zone-boundary point k = (0, 0, 1.5)", "distance_to_the_next_valence_band_eV": 0.01}, "structure": {"cell": {"a": 9.86, "c": 17.682}, "sites": [["Zr", "3a", 0, 0, 0], ["Zr", "3a", 0, 0, 0.2926], ["Zr", "3a", 0, 0, 0.5881], ["W", "9b", 0.0053, 0.7019, 0.8587], ["Mo", "9b", 0.0355, 0.3607, 0.3951], ["O", "9b", 0.004, 0.1731, 0.659], ["O", "9b", 0.0207, 0.1837, 0.3603], ["O", "9b", 0.0224, 0.1888, 0.0623], ["O", "9b", 0.0463, 0.5957, 0.436], ["O", "9b", 0.1173, 0.3784, 0.4841], ["O", "9b", 0.1688, 0.6872, 0.8938], ["O", "9b", 0.1669, 0.6719, 0.5954], ["O", "9b", 0.1691, 0.689, 0.1919]], "relaxed_in": "r²SCAN", "starting_structure": "a calculated one from the Alexandria database"}, "ground_state": {"method": "r²SCAN", "program": "dft", "energy_above_hull_meV_per_atom": 20, "magnetic_order": "none"}, "notes_on_the_results": {"notes": ["Two bands meet at the conduction bottom, to within 5 meV.", "The remaining notes are on the crystal's structure and ground state.", "An estimate puts this formula's other structure higher. It rests on a stored DFT result in the DFT code's r²SCAN+D4, shifted by a fit to the scale of the DFT code's r²SCAN. Only the shift depends on a structure that a learned potential relaxed."]}, "run_times": {"this_property": ["r²SCAN single point with band energies, 5 runs (33 atoms, 3×3×3 k-mesh): from 17 s (bands at 23 k-points) to 1.9 min (bands at 320 k-points) on 16 vCPUs (AMD EPYC), summing to 5.2 min.", "BoltzTraP2, band interpolation and Boltzmann transport (33 atoms, 14 bands, 276 irreducible k-points): 9 s on 4 vCPUs (AMD EPYC).", "Together these used 83 vCPU-minutes."]}}